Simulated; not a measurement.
{"formula": "TlAgSe2", "space_group": "P-31m", "property": "magnetic order and moments", "units": {"net spin moment": "μB per formula unit"}, "notes": ["A ground state's magnetic order is among collinear orders.", "A ground state's net spin moment is of the spins alone.", "A hybrid's magnetic order is among a few collinear orders from r²SCAN's search.", "The starting structure is a measured one from the Crystallography Open Database, with 24 atoms in the primitive cell.", "Each ground state has the lowest of a few collinear magnetic orders, which needn't be the real crystal's.", "A method without structure_from relaxed the crystal itself. Its time sums all of its runs on this crystal, with any search of magnetic orders. A method with structure_from starts from that ground state, whose runs its time leaves out, and so does one with relaxed_again_from, which then relaxes the crystal by its own method. Runs on elements and free atoms, which many crystals share, are mostly left out too. Machines differ, so like runs' times can differ severalfold. K-points are counted before symmetry."], "caution": "Some of these results are doubtful; see the notes after them.", "calculated": {"the local density approximation": [{"method": "LDA", "program": "our DFT code", "caution": "Some of these results are doubtful; see the notes after them.", "values": {"magnetic order": "none", "net spin moment": 0.0}, "vCPU_hours": 1.0, "longest_run": "Our DFT code, LDA single point (24 atoms, 24 k-points, spin-polarised): 63 s on 4 vCPUs (Intel Xeon)", "notes_on_the_results": {"notes": ["Its relaxation moved far from the starting structure, so its bonding may differ from the real crystal's."]}}], "GGAs": [{"method": "AM05", "program": "VASP 6.6.1", "values": {"magnetic order": "none", "net spin moment": 0.0}}, {"method": "BLYP", "program": "our DFT code", "values": {"magnetic order": "none", "net spin moment": 0.0}, "vCPU_hours": 1.2, "longest_run": "Our DFT code, BLYP single point (24 atoms, 54 k-points, spin-polarised, light settings): 2.5 min on 4 vCPUs (Intel Xeon)"}, {"method": "PBE", "program": "VASP 6.6.1", "values": {"magnetic order": "none", "net spin moment": 0.0}}, {"method": "PBE", "program": "our DFT code", "values": {"magnetic order": "none", "net spin moment": 0.0}, "vCPU_hours": 1.4, "longest_run": "Our DFT code, PBE single point (24 atoms, 24 k-points, spin-polarised): 63 s on 4 vCPUs (Intel Xeon)"}, {"method": "PBEsol", "program": "our DFT code", "values": {"magnetic order": "none", "net spin moment": 0.0}, "vCPU_hours": 0.7, "longest_run": "Our DFT code, PBEsol single point (24 atoms, 24 k-points, spin-polarised): 68 s on 4 vCPUs (Intel Xeon)"}, {"method": "PBEsol", "program": "VASP 6.6.1", "values": {"magnetic order": "none", "net spin moment": 0.0}}, {"method": "revPBE", "program": "our DFT code", "values": {"magnetic order": "none", "net spin moment": 0.0}, "vCPU_hours": 1.5, "longest_run": "Our DFT code, revPBE single point (24 atoms, 24 k-points, spin-polarised): 62 s on 4 vCPUs (Intel Xeon)"}, {"method": "RPBE", "program": "our DFT code", "values": {"magnetic order": "none", "net spin moment": 0.0}, "vCPU_hours": 1.2, "longest_run": "Our DFT code, RPBE single point (24 atoms, 54 k-points, spin-polarised, light settings): 73 s on 4 vCPUs (Intel Xeon)"}], "GGAs with dispersion forces": [{"method": "BEEF-vdW", "program": "VASP 6.6.1", "values": {"magnetic order": "none", "net spin moment": 0.0}}, {"method": "optB86b-vdW", "program": "VASP 6.6.1", "values": {"magnetic order": "none", "net spin moment": 0.0}}, {"method": "optB88-vdW", "program": "VASP 6.6.1", "values": {"magnetic order": "none", "net spin moment": 0.0}}, {"method": "PBE+D3", "program": "our DFT code", "values": {"magnetic order": "none", "net spin moment": 0.0}, "vCPU_hours": 1.7, "longest_run": "Our DFT code, PBE+D3 single point (48 atoms, 24 k-points, spin-polarised, light settings): 65 s on 16 vCPUs (AMD EPYC)"}, {"method": "rev-vdW-DF2", "program": "VASP 6.6.1", "values": {"magnetic order": "none", "net spin moment": 0.0}}, {"method": "revPBE+D3", "program": "our DFT code", "caution": "Some of these results are doubtful; see the notes after them.", "values": {"magnetic order": "none", "net spin moment": 0.0}, "vCPU_hours": 2.6, "longest_run": "Our DFT code, revPBE+D3 single point (24 atoms, 24 k-points, spin-polarised): 63 s on 4 vCPUs (Intel Xeon)", "notes_on_the_results": {"notes": ["D3's coefficients change steeply with this crystal's size, which may have given it a false cell, energy, modulus or magnetic order."]}}, {"method": "rVV10", "program": "VASP 6.6.1", "values": {"magnetic order": "none", "net spin moment": 0.0}}, {"method": "vdW-DF-cx", "program": "VASP 6.6.1", "values": {"magnetic order": "none", "net spin moment": 0.0}}, {"method": "vdW-DF2", "program": "VASP 6.6.1", "values": {"magnetic order": "none", "net spin moment": 0.0}}, {"method": "vdW-DF3-opt2", "program": "VASP 6.6.1", "values": {"magnetic order": "none", "net spin moment": 0.0}}], "meta-GGAs": [{"method": "LAK", "program": "VASP 6.6.1", "values": {"magnetic order": "none", "net spin moment": 0.0}, "notes_on_the_results": {"notes": ["Its relaxed structure has space group Cm."]}}, {"method": "MS2", "program": "VASP 6.6.1", "values": {"magnetic order": "none", "net spin moment": 0.0}}, {"method": "OFR2", "program": "VASP 6.6.1", "values": {"magnetic order": "none", "net spin moment": 0.0}}, {"method": "revTPSS", "program": "VASP 6.6.1", "values": {"magnetic order": "none", "net spin moment": 0.0}}, {"method": "r²SCAN", "program": "our DFT code", "values": {"magnetic order": "none", "net spin moment": 0.0}, "vCPU_hours": 3.0, "longest_run": "Our DFT code, r²SCAN single point (24 atoms, 24 k-points, spin-polarised): 2.4 min on 4 vCPUs (Intel Xeon)"}, {"method": "r²SCAN", "program": "VASP 6.6.1", "values": {"magnetic order": "none", "net spin moment": 0.0}}, {"method": "r²SCAN", "program": "ABINIT 10.8.3", "values": {"magnetic order": "none", "net spin moment": 0.0}}, {"method": "r²SCAN+D3", "program": "our DFT code", "values": {"magnetic order": "none", "net spin moment": 0.0}, "vCPU_hours": 2.1, "longest_run": "Our DFT code, r²SCAN+D3 single point (24 atoms, 24 k-points, spin-polarised): 1.7 min on 4 vCPUs (AMD EPYC)"}, {"method": "r²SCAN+D4", "program": "our DFT code", "values": {"magnetic order": "none", "net spin moment": 0.0}, "vCPU_hours": 2.2, "longest_run": "Our DFT code, r²SCAN+D4 single point (24 atoms, 24 k-points, spin-polarised): 1.7 min on 4 vCPUs (AMD EPYC)"}, {"method": "r²SCAN+rVV10", "program": "our DFT code", "values": {"magnetic order": "none", "net spin moment": 0.0}, "vCPU_hours": 2.2, "longest_run": "Our DFT code, r²SCAN+rVV10 relaxation (24 atoms, 80 k-points, spin-polarised, 7 steps): 55 s on 16 vCPUs (AMD EPYC)"}, {"method": "r²SCAN-L", "program": "VASP 6.6.1", "values": {"magnetic order": "none", "net spin moment": 0.0}}, {"method": "SCAN", "program": "VASP 6.6.1", "values": {"magnetic order": "none", "net spin moment": 0.0}}], "hybrid functionals": [{"method": "B3LYP", "program": "our DFT code", "values": {"magnetic order": "none", "net spin moment": 0.0}, "vCPU_hours": 121, "longest_run": "Our DFT code, B3LYP relaxation (24 atoms, 12 k-points, 41 steps): 3.0 h on 16 vCPUs (AMD EPYC)", "notes_on_the_results": {"notes": ["Its relaxed structure has space group P6/mmm."]}}, {"method": "HSE06", "program": "our DFT code", "values": {"magnetic order": "none", "net spin moment": 0.0}, "vCPU_hours": 34, "longest_run": "Our DFT code, HSE06 relaxation (24 atoms, 12 k-points, spin-polarised, 12 steps): 34 min on 32 vCPUs (AMD EPYC)"}, {"method": "HSE06+D3", "program": "our DFT code", "values": {"magnetic order": "none", "net spin moment": 0.0}, "vCPU_hours": 32, "longest_run": "Our DFT code, HSE06+D3 relaxation (24 atoms, 12 k-points, spin-polarised, 5 steps): 19 min on 32 vCPUs (AMD EPYC)"}, {"method": "HSEsol", "program": "our DFT code", "qualified_as": {"magnetic order": "with moments that are too faint to trust"}, "values": {"magnetic order": "ferromagnetic", "net spin moment": 0.28}, "vCPU_hours": 120, "longest_run": "Our DFT code, HSEsol relaxation (24 atoms, 12 k-points, spin-polarised, 22 steps): 99 min on 32 vCPUs (AMD EPYC)"}, {"method": "PBE0", "program": "our DFT code", "values": {"magnetic order": "none", "net spin moment": 0.0}, "vCPU_hours": 142, "longest_run": "Our DFT code, PBE0 relaxation (24 atoms, 24 k-points, 20 steps): 2.1 h on 32 vCPUs (AMD EPYC)", "notes_on_the_results": {"notes": ["Its relaxed structure has space group P6/mmm."]}}, {"method": "r²SCAN0", "program": "our DFT code", "caution": "Some of these results are doubtful; see the notes after them.", "values": {"magnetic order": "none", "net spin moment": 0.0}, "vCPU_hours": 335, "longest_run": "Our DFT code, r²SCAN0 relaxation (24 atoms, 24 k-points, 15 steps): 2.8 h on 32 vCPUs (Intel Xeon)", "notes_on_the_results": {"notes": ["Its relaxation moved far from the starting structure, so its bonding may differ from the real crystal's."]}}, {"method": "r²SCANh", "program": "our DFT code", "qualified_as": {"magnetic order": "with moments that are too faint to trust"}, "values": {"magnetic order": "ferromagnetic", "net spin moment": 0.31}, "vCPU_hours": 133, "longest_run": "Our DFT code, r²SCANh relaxation (24 atoms, 12 k-points, 17 steps): 2.4 h on 16 vCPUs (Intel Xeon)"}]}, "without_a_value": [{"methods": ["HSE06 in VASP"], "why": "It gave no result. The cell is over our size limit for HSE06 in VASP, which counts its volume, electrons and k-points."}, {"methods": ["linear response for U and V", "linear response for U and V in r²SCAN"], "why": "It ran, and gave no value of this that we count."}], "notes_on_the_results": {"notes": ["This structure dates from 1965 and is probably wrong: it has flat rings of six Se, and most of its Tl has no bond to Se."], "notes_on_several_methods": [{"methods": ["AM05", "BLYP", "PBE", "PBEsol in our DFT code", "revPBE", "RPBE", "optB86b-vdW", "optB88-vdW", "PBE+D3", "rev-vdW-DF2", "revPBE+D3", "rVV10", "vdW-DF2", "vdW-DF3-opt2", "MS2", "r²SCAN", "r²SCAN+D3", "r²SCAN+D4", "r²SCAN+rVV10", "r²SCAN-L", "SCAN", "HSEsol", "r²SCANh"], "note": "Its relaxed structure has space group P6_3/mcm."}, {"methods": ["PBEsol in VASP 6.6.1", "BEEF-vdW", "vdW-DF-cx", "OFR2", "revTPSS", "HSE06", "HSE06+D3"], "note": "Its relaxed structure has space group P6_3/mcm, to within 0.1 Å."}]}}